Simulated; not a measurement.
{"step": "CH2C(C)C(C)CH2O* → CH2C(C)C(C)CH2* + O*", "face": "Ru(0001)", "about": "Part of a network of reactions for the thermal atomic layer deposition of Ru on itself. The slab was cut from the crystal at rev-vdW-DF2's lattice (a = 2.711, c = 4.276 Å), and is 6.4 Å thick, with its lowest 50% of atoms held. In rev-vdW-DF2's tests of this slab with Cl, CO and an adatom, a finer k-mesh than the energies' moved an energy of adsorption by up to 0.01 eV (0.5%), a wider cell (where the site was the same) by 0.01 eV (0.6%), and more held layers by 0.07 eV (3.3%), where the percentages are of those energies' mean size.", "method": "Plane-wave PAW DFT in our DFT code. rev-vdW-DF2 made the structures and vibrations, from starts that learned potentials proposed, and r²SCAN+rVV10, optB88-vdW and RPBE are single points on those structures. optB88-vdW is close kin to rev-vdW-DF2, so their agreement shows little, and RPBE has no dispersion, so it binds large fragments too weakly. A star marks what is adsorbed. Each fragment is alone in its cell on a clean face, where a film that grows is crowded and rough. Energies are electronic, with no zero-point energy unless they say so. The slab is Ru64, with its lowest 32 atoms held, in a cell of 1.02 nm² by 25 Å, with a dipole correction. Its k-mesh is 2×2 shifted for structures and 3×3 shifted for energies, which are extrapolated from a Gaussian smearing of 0.2 eV. Each energy had a search for lower electronic states. rev-vdW-DF2's also tested for a magnet, and the other methods have spin only where it found one. Wavenumbers are with the slab held still, so by the reduced mass the stretch of a bond to one of its atoms is too low, by up to about half where that atom is much the lighter. Reactants and products are each at their lowest found, and apart, from runs that aren't among those timed here. Atoms count as bonded within 1.22 times the sum of their covalent radii plus 0.1 Å, and hollows of different stacking aren't told apart.", "search": "The learned potential PET-MAD began 18 scans and 40 guesses with the bonds half made, and refined the lowest, which it also tried at 24 other places. Another learned potential climbed from 32 copies of the lowest tops. DFT tried 4 of the lowest paths, and a lower one may exist. Moves between sites and conformers are taken to be faster than the step. One calculator jumped between all these structures, which is the likely cause of any warning on its trajectory's energy.", "known_errors": ["Against 15 barriers of small molecules on Ru, Rh, Ir and NiAl, derived from measurements (three are those of functionals that match molecular beams, one of them RPBE), the mean absolute error was 0.41 eV (46% of the mean size) in rev-vdW-DF2, 0.50 (55%) in r²SCAN+rVV10, 0.35 (39%) in optB88-vdW and 0.16 (18%) in RPBE. On average rev-vdW-DF2 put the 7 from the gas 0.56 eV (77%) too low, the 5 splittings on the surface 0.29 eV (31%) too low and the 3 recombinations 0.28 eV (22%) too high. In rev-vdW-DF2, 29 differences between them of over 0.2 eV (0.87 on average) were 58% off, and 86% had the right sign. So rev-vdW-DF2 missed our pass mark (0.2 eV and 25%, with differences under 50% off and 85% right in sign). RPBE met it. Trends between faces are barely tested. No measured case had a halogen, a precursor or a large ligand, or was on Mo or a silicide.", "A random 162 steps were searched again on PET-MAD alone, about three times as hard and from another seed. In rev-vdW-DF2 its top was over 0.1 eV lower (about 14% of a typical barrier) in 24, and that much higher in 11. Only 10 of the lower ones were converged saddles that lead to the products, and those were at most 0.5 eV lower.", "As a test of the program alone, VASP made r²SCAN+rVV10 single points on the same structures for 1099 steps of smaller fragments without spin. Its barriers differed from our DFT code's by a mean 0.004 eV (0.6% of their mean size), and by at most 0.03."], "outcome": "The top is a saddle that was converged on DFT's forces, with a negative curvature along its mode. DFT relaxations from its two sides gave the structures before and after it. Those could stop at 0.05 eV/Å, so either may be a shelf and no true minimum.", "top_above_the_reactants_eV": {"rev-vdW-DF2": 0.48, "r²SCAN+rVV10": 0.57, "optB88-vdW": 0.44, "RPBE": 0.48, "range": "0.13 eV, 26% of their mean size (0.13 eV without RPBE)"}, "reaction_energy_eV": {"rev-vdW-DF2": -1.21, "r²SCAN+rVV10": -1.38, "optB88-vdW": -1.19, "RPBE": -1.18, "range": "0.20 eV, 16% of their mean size (0.19 eV without RPBE)", "signs": "agree"}, "rates": {"about": "By transition-state theory, at kT/h over the highest in free energy of the top and the two sides, with no tunnelling, diffusion or count of equivalent paths. Where two fragments meet, a constant is per site, and is to be multiplied by both coverages. The adsorbate's atoms vibrate harmonically on a rigid slab, with imaginary modes and those under 50 cm⁻¹ raised to that, which understates the entropy of what is loosely bound.", "°C": [200, 300, 400], "forward": {"rev-vdW-DF2_zero_point_change_to_the_top_eV": -0.06, "rev-vdW-DF2_prefactor_over_the_top_at_300_°C_per_s": "1.2e+13", "log10_rate_constant_per_s": {"rev-vdW-DF2": [8.6, 9.4, 10.0], "r²SCAN+rVV10": [7.6, 8.6, 9.3], "optB88-vdW": [9.0, 9.7, 10.3], "RPBE": [8.6, 9.4, 10.0], "range": [1.4, 1.1, 1.0], "range_without_RPBE": [1.4, 1.1, 1.0]}}, "backward": {"rev-vdW-DF2_zero_point_change_to_the_top_eV": -0.03, "rev-vdW-DF2_prefactor_over_the_top_at_300_°C_per_s": "1.1e+13", "log10_rate_constant_per_s": {"rev-vdW-DF2": [-4.7, -1.6, 0.6], "r²SCAN+rVV10": [-7.5, -3.9, -1.3], "optB88-vdW": [-4.1, -1.1, 1.0], "RPBE": [-4.4, -1.3, 0.8], "range": [3.4, 2.8, 2.3], "range_without_RPBE": [3.4, 2.8, 2.3]}}}, "in_rev-vdW-DF2": {"apart": {"CH2C(C)C(C)CH2O*": "C to 3 Ru (×2); C to 1 Ru (×3); O to 2 Ru", "CH2C(C)C(C)CH2*": "C to 3 Ru (×2); C to 1 Ru (×4)", "O*": "O to 3 Ru"}, "along_the_path": {"before": {"eV_against_the_top_on_the_structures_mesh": -0.46, "parting_C8–O11_Å": 1.47, "bonded": "C to 3 Ru (×2); C to 1 Ru (×3); O to 2 Ru"}, "top": {"eV_against_the_top_on_the_structures_mesh": 0.0, "parting_C8–O11_Å": 1.99, "bonded": "C to 3 Ru (×2); C to 1 Ru (×3); O to 2 Ru"}, "after": {"eV_against_the_top_on_the_structures_mesh": -1.51, "parting_C8–O11_Å": 3.02, "bonded": "C to 3 Ru (×2); C to 1 Ru (×4); O to 3 Ru"}}, "at_the_top": {"bonds_to_the_slab_Å": {"C1–Ru(s)": [1.98, 2.0, 2.12], "C2–Ru(s)": [2.19], "C3–Ru(s)": [2.29], "C6–Ru(s)": [2.33], "C7–Ru(s)": [2.02, 2.02, 2.05], "O11–Ru(s)": [2.04, 2.04]}, "own_bonds_Å": {"C1–C2": 1.45, "C2–C3": 1.42, "C2–C6": 1.49, "C6–C7": 1.47, "C6–C8": 1.42}, "bader_charge_e": -1.67, "bader_charges_e": {"C1": -0.48, "C2": -0.05, "C3": -0.13, "C6": -0.05, "C7": -0.49, "C8": 0.1, "O11": -0.82}, "work_function_eV": {"clean": 5.3, "with_it": 4.72}, "d_band_centre_of_the_bonded_atoms_when_clean_eV": -1.46, "largest_move_of_a_slab_atom_Å": 0.17, "wavenumbers_cm-1": "391i 153 164 235 286 306 333 344 399 435 447 511 568 587 622 652 732 782 810 885 963 989 1010 1146 1211 1292 1305 1421 1433 3030 3045 3117 3139", "structure_Å": "C1 0.00 0.00 1.30; C2 0.53 1.08 2.12; C3 -0.34 2.18 2.36; H4 0.06 3.12 2.75; H5 -1.38 1.97 2.62; C6 2.02 1.14 2.14; C7 2.63 0.12 1.29; C8 2.70 2.22 2.76; H9 2.20 2.79 3.54; H10 3.79 2.17 2.83; O11 2.66 3.84 1.61; Ru(s) 1.32 -0.80 0.06; Ru(s) -0.08 1.76 0.13; Ru(s) -1.44 -0.71 0.11; Ru(s) 2.66 1.69 -0.03; Ru(s) 4.05 -0.71 0.12; Ru(s) 1.36 4.02 0.05; Ru(s) 3.99 3.98 0.07"}}, "run_times": ["a search for a fragment's poses with the learned potential PET-MAD (75 atoms): 242 s on 16 vCPUs (AMD EPYC).", "a search for a step's saddles with the learned potential PET-MAD (75 atoms): 795 s on 16 vCPUs (AMD EPYC).", "rev-vdW-DF2 search for a saddle and its ends in our DFT code, with the learned potential PET-MAD choosing the steps, 2 runs (75 atoms): 534 to 594 s each on 16 vCPUs (AMD EPYC).", "rev-vdW-DF2 relaxation of a slab in our DFT code (64 atoms): 29 s on 16 vCPUs (AMD EPYC).", "rev-vdW-DF2 single point on a slab in our DFT code, with a search for lower electronic states, 3 runs (64 to 75 atoms): 18 to 319 s each on 16 vCPUs (AMD EPYC).", "r²SCAN+rVV10 single point on a slab in our DFT code, with a search for lower electronic states, 2 runs (64 to 75 atoms): 115 to 139 s each on 16 vCPUs (AMD EPYC).", "optB88-vdW single point on a slab in our DFT code, with a search for lower electronic states, 2 runs (64 to 75 atoms): 35 to 76 s each on 16 vCPUs (AMD EPYC).", "RPBE single point on a slab in our DFT code, with a search for lower electronic states, 2 runs (64 to 75 atoms): 31 to 41 s each on 16 vCPUs (AMD EPYC).", "searches for saddles and their ends with a learned potential, and not DFT (75 atoms): 12 s on one shared H100.", "rev-vdW-DF2 force constants of an adsorbate by finite differences in our DFT code, 2 runs (75 atoms): 441 to 527 s each on 16 vCPUs (AMD EPYC)."]}